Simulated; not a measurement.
{"formula": "Cs2NpPu2Se6", "space_group": "C2/m", "property": "magnetic ordering temperature, exchange couplings and magnons", "method": {"name": "r²SCAN linear response, with a classical Monte Carlo", "program": "The DFT code and UppASD 6.0.2", "known_error": "Our tests had too few crystals with such spins to give its error."}, "notes": ["These values belong to the calculated collinear order, which may well not be the real one, and another order would have others.", "Because of the f moments of Np and Pu, none of the figures below is given as a value.", "The spins are turned slightly, with all the electrons free to relax, and the energy is mapped on E = −Σ J e·e over pairs of unit vectors, so a positive J favours parallel spins.", "The response is on a k-mesh of 84 points, with 122 empty bands and a smearing of 0.05 eV.", "The Curie–Weiss temperature is much rougher than an ordering temperature, and can have the wrong sign where couplings compete.", "The remaining notes are on the crystal's structure and ground state.", "A partly filled 5f shell has several states in r²SCAN, and a calculation can end in one that is up to 0.1 eV per atom above the lowest, with another gap and another ranking of the magnetic orders.", "The ground state's moments on neptunium and plutonium are the spins alone, without the orbital moments that spin–orbit coupling brings. The real moments on neptunium and plutonium, and their order, may be quite different, or they may vanish.", "r²SCAN puts the filled 5f levels of neptunium and plutonium too high and the empty ones too low, so the real gap may be much wider than r²SCAN's.", "r²SCAN+rVV10 can choose the wrong magnetic order, or give one to a crystal that really has none."], "caution": "Some of these results are doubtful; see the notes after them.", "values": {"curie_temperature_K": null}, "structure": {"cell": {"a": 7.389, "b": 12.668, "c": 8.783, "beta": 106.47}, "sites": [["Cs", "4g", 0, 0.1691, 0], ["Np", "2c", 0, 0, 0.5], ["Pu", "4h", 0, 0.3334, 0.5], ["Se", "4i", 0.262, 0, 0.3173], ["Se", "8j", 0.2253, 0.1629, 0.6838]], "relaxed_in": "r²SCAN+rVV10", "starting_structure": "a calculated one from the Alexandria database"}, "ground_state": {"method": "r²SCAN+rVV10", "program": "dft", "energy_above_hull_meV_per_atom": 1, "magnetic_order": "ferromagnetic", "kind_of_order_is_decided_in_this_method": false}, "notes_on_the_results": {"notes": ["In this calculation it is an insulator. Its spins are Np 3.14 and Pu 4.92 μB, with what they induce around them. Spin–orbit coupling is left out, and the functional describes the f moments of Np and Pu badly, so what follows may be far from the truth.", "The chief couplings in meV, each with the first atom's number of such neighbours: Pu–Pu +6.7 (1 at 4.22 Å), +1.7 (2 at 4.26 Å); Np–Pu +8.7 (2 at 4.22 Å), +7.7 (4 at 4.25 Å).", "All of one atom's couplings add up to: Np +48.6, Pu +34.9 meV. The model fades them out between 7 and 14 Å, and each sum is of the faded ones, though the chief couplings are given whole.", "In the model this order is stable against every small turn, so no spiral, canting or other order lies lower.", "In a classical Monte Carlo (UppASD) it orders at 72 K, against 155 K in mean field. In one direction its order has next to no stiffness, since its layers or chains are hardly coupled or since couplings cancel, and a lone layer or chain of such spins never quite orders. So the Monte Carlo's figure is only an estimate: the temperature at which the order spreads across the finite sample that was simulated, or across one of its layers. Whether and where the real crystal orders would depend on its anisotropy and on quantum fluctuations, which are left out. The Curie–Weiss temperature is +134 K for these classical spins.", "Magnons, by UppASD's linear spin-wave theory without anisotropy: their band is 42 meV wide, and the stiffness D of ħω = Dq² is 13 meV Å², the geometric mean of three principal values that run from 0.31 to 89. That is an exchange stiffness A of 0.17 pJ/m.", "With the same couplings, quantum spins that all had one S would have mean-field and Curie–Weiss temperatures (S + 1)/S times as large as these classical ones. But the model's moments differ in size, and if the real spins do too, no such factor holds.", "The remaining notes are on the crystal's structure and ground state.", "The magnetic order is undecided, since the states that were compared may fill their orbitals differently."]}, "run_times": {"this_property": ["r²SCAN single point (11 atoms, 45 k-points, spin-polarised, light settings): 2.7 min on 4 vCPUs (Intel Xeon).", "r²SCAN single point with exchange couplings (11 atoms, 84 k-points, spin-polarised): 11 min on 32 vCPUs (Intel Xeon).", "UppASD, classical Heisenberg Monte Carlo temperature scan with the model's ground state and spin waves (3 spins and 135 couplings per cell, supercells of some thousands of spins): 52 s on 16 vCPUs (AMD EPYC).", "Together these used 6.1 vCPU-hours."]}}